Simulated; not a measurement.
{"formula": "La2AlN3", "space_group": "C2/c", "property": "Seebeck coefficient against doping and temperature", "of": {"carriers": "holes"}, "method": {"name": "Boltzmann equation at a constant relaxation time, on HSE06's bands with spin–orbit coupling, as our own script fitted them to its levels and r²SCAN's", "program": "The DFT code and BoltzTraP2 26.3.1", "known_error": "In our only tests with gaps over 1 eV in r²SCAN, on three oxides and TiCoSb, whose gaps reach 2.2 eV, it fell short of all 14 measured coefficients, typically by a third. Our checks add no k-points between the lines that a note describes, so a value can occasionally be off by several times what they show, above all where many bands cross near an edge, as in a supercell."}, "notes": ["Each mass is that of one parabolic band with as many holes and the same conductivity or Seebeck coefficient.", "The values without an axis are for grains of all orientations side by side. In so low a symmetry the axes are the conductivity's principal ones, which are found anew at each doping and temperature.", "While one sign of carrier conducts, the coefficient depends on how the relaxation time changes with energy, and not on its length. The second set of values has scattering in proportion to the density of states, which in doped crystals missed measurements by more, nearly always falling short, and sometimes had the wrong sign.", "Doping only moves the Fermi level in the static crystal's bands, which is crude at 10²¹ per cm³. Phonon drag and polarons are left out, and whether the crystal can be so doped or so heated isn't calculated.", "The remaining notes are on the crystal's structure and ground state.", "The gap in r²SCAN is typically 20 to 30% too narrow, by our tests."], "caution": "Some of these results are doubtful; see the notes after them.", "structure": {"cell": {"a": 5.668, "b": 10.857, "c": 11.972, "beta": 92.86}, "sites": [["La", "8f", 0.2434, 0.1053, 0.425], ["La", "8f", 0.2438, 0.206, 0.8502], ["Al", "8f", 0.2363, 0.4994, 0.3347], ["N", "4e", 0, 0.5855, 0.25], ["N", "4e", 0, 0.9995, 0.25], ["N", "8f", 0.178, 0.3285, 0.369], ["N", "8f", 0.2213, 0.0984, 0.0341]], "relaxed_in": "r²SCAN", "starting_structure": "a calculated one from the Alexandria database"}, "values": {"net_doping_per_cm3": [1e+18, 1e+19, 1e+20, 1e+21], "seebeck_coefficient_microvolt_per_K": {"300 K": [618, 421, 229, 79], "600 K": [720, 522, 326, 149], "900 K": [782, 584, 387, 199]}, "seebeck_coefficient_with_scattering_by_density_of_states_microvolt_per_K": {"300 K": [556, 359, 170, 9], "600 K": [649, 451, 254, 71], "900 K": [709, 511, 313, 124]}, "seebeck_coefficient_by_axis_microvolt_per_K": {"best conducting": {"300 K": [610, 413, 221, 74], "600 K": [712, 514, 318, 141], "900 K": [774, 576, 379, 192]}, "second": {"300 K": [639, 441, 244, 77], "600 K": [729, 530, 334, 154], "900 K": [792, 594, 396, 208]}, "third": {"300 K": [610, 412, 223, 92], "600 K": [725, 527, 332, 157], "900 K": [783, 585, 388, 198]}}, "conductivity_over_relaxation_time_1e18_per_ohm_m_s": {"300 K": [0.026, 0.26, 2.5, 17], "600 K": [0.016, 0.16, 1.6, 13], "900 K": [0.011, 0.11, 1.1, 9.4]}, "conductivity_over_relaxation_time_by_axis_1e18_per_ohm_m_s": {"best conducting": {"300 K": [0.037, 0.37, 3.5, 23], "600 K": [0.022, 0.22, 2.1, 16], "900 K": [0.014, 0.14, 1.4, 12]}, "second": {"300 K": [0.022, 0.23, 2.3, 17], "600 K": [0.016, 0.16, 1.5, 12], "900 K": [0.011, 0.11, 1.1, 9.5]}, "third": {"300 K": [0.018, 0.18, 1.7, 11], "600 K": [0.011, 0.11, 1.1, 8.8], "900 K": [0.0077, 0.077, 0.76, 6.6]}}, "fermi_level_below_the_valence_band_top_eV": {"300 K": [-0.12, -0.06, 0.0, 0.1], "600 K": [-0.32, -0.2, -0.07, 0.06], "900 K": [-0.54, -0.36, -0.18, 0.01]}, "conductivity_mass_in_electron_masses": {"300 K": [1.1, 1.1, 1.1, 1.6], "600 K": [1.7, 1.7, 1.8, 2.3], "900 K": [2.6, 2.6, 2.6, 3.0]}, "seebeck_mass_in_electron_masses": {"300 K": [2.6, 2.6, 2.6, 2.7], "600 K": [2.9, 2.9, 2.9, 3.0], "900 K": [3.1, 3.1, 3.1, 3.2]}, "highest_power_factor_over_relaxation_time_1e10_W_per_m_K2_s": {"300 K": 15, "600 K": 28, "900 K": 37}, "doping_at_that_power_factor_per_cm3": {"300 K": 2e+20, "600 K": 7e+20, "900 K": 1e+21}, "seebeck_coefficient_at_that_power_factor_microvolt_per_K": {"300 K": 161, "600 K": 170, "900 K": 199}, "gap_of_these_bands_eV": 2.57}, "ground_state": {"method": "r²SCAN", "program": "dft", "energy_above_hull_meV_per_atom": 0, "magnetic_order": "none"}, "notes_on_the_results": {"notes": ["The bands are r²SCAN's, corrected by a fit to HSE06's own levels at 36 k-points. Near the edges the fit misses a point that is left out of it by about 8 meV, on average.", "The bands have a gap of 2.57 eV, against a gap of 2.04 eV in r²SCAN with spin–orbit coupling. HSE06 places f bands only roughly, so these results would be unreliable if the narrow f bands of La lay near a band edge, which this calculation doesn't tell.", "Within 0.3 eV of their top, the valence bands have maxima at Γ (one valley), at a point near k = (0, 0.69, 0) (2 valleys, 0.01 eV lower), at a point near k = (0.12, 0.01, −0.42) (2 valleys, 0.09 eV lower), at the zone-boundary point k = (0, 1, 0) (one valley, 0.14 eV lower) and further off at other points. Here k is in the reciprocal axes of the conventional cell. Valleys with a barrier of under 15 meV between them count as one. Where two bands cross, the interpolation can make the crossing look like a valley.", "The sums count the calculated bands' states within 1.2 eV of the band edges, with BoltzTraP2's limit on the Fermi function's argument (fd._FD_XMAX) set to 60. For the second set, our script finds the mean squared velocity at each energy in bins of 0.005 meV, on up to eight randomly shifted k-meshes.", "BoltzTraP2 interpolated the bands from 1,422 k-points that symmetry leaves distinct, and misses further points near the edges by about 1 meV. The crystal's lattice planes lie up to 12.0 Å apart, so each k-point near a band edge was put on a line of 16 across the zone, at right angles to those planes. As a check, the sums were repeated with lines of half as many, and with a Fourier series that is smoother from one line to the next, each time with other random shifts. That changes the given tables of Seebeck coefficients and conductivities by 2% or less, with a coefficient's size taken as at least 86 μV/K and at most 500.", "The highest power factor is sought among the dopings of 10¹⁷ to 10²¹ per cm³ that give the coefficient the carriers' own sign, and leave the Fermi level within 0.5 eV of the gap. At 900 K it is still rising at one of those limits."]}, "run_times": {"this_property": ["r²SCAN+SOC single point with band energies, 7 runs (24 atoms, 30 k-points): from 13 s (bands at 5 k-points) to 2.2 min (bands at 71 k-points) on 16 vCPUs, summing to 6.9 min.", "Gaussian-process model of a hybrid's correction to the bands, 3 runs: 2 s each on 4 vCPUs (AMD EPYC), summing to 6 s.", "HSE06+SOC single point with band energies, 3 runs (24 atoms, 12 k-points, light settings): from 60 s (bands at 9 k-points) to 4.0 min (bands at 12 k-points) on 32 vCPUs, summing to 7.4 min.", "r²SCAN+SOC single point with band energies, 13 runs (24 atoms, 30 k-points): from 2.0 min (bands at 90 k-points) to 8.9 min (bands at 89 k-points) on 16 vCPUs (Intel Xeon), summing to 57 min.", "BoltzTraP2, band interpolation and Boltzmann transport, 3 runs (24 atoms, 20 bands): from 20 s (718 irreducible k-points) to 41 s (1,422 irreducible k-points) on 4 vCPUs (AMD EPYC), summing to 98 s.", "BoltzTraP2, band interpolation and search for valleys (24 atoms, 20 bands, 261 irreducible k-points): 4 s on 4 vCPUs (AMD EPYC).", "Together these used 21 vCPU-hours."]}}